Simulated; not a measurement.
{"formula": "GeSe2", "space_group": "I-42d", "property": "point defect", "of": {"defect": "F on Se's site"}, "method": {"name": "DD-RSH-CAM supercell at one k-point, with the atoms relaxed from where r²SCAN+rVV10 left them after a search in PBEsol, and corrected for its size, with r²SCAN+rVV10's changes of energy in a larger supercell of 96 atoms", "program": "VASP 6.6.1, with our DFT code for the band gap and the permittivities, and pydefect 0.10.1 for the correction", "known_error": "Seventeen donors' levels were 0.19 eV from measured ones on average, but the six deeper than 0.1 eV were 0.4 off and the worst 1.7; those tests had no larger supercell and no relaxation in the hybrid."}, "notes": ["Charges from +1 to −1 were calculated, in a supercell of 48 atoms whose images lie 11.6 Å apart. There, at one mean-value k-point, away from Γ, VASP relaxed eight defect structures with PBEsol, and then, with r²SCAN+rVV10, the best at each charge that the defect held. A relaxation stops, often at its first step in the second functional, once it is predicted to gain under 4 meV more in the first or 8 meV in the second, and that gain is counted. One that runs out of steps may have up to 50 meV left. The size correction (after Kumagai and Oba) uses a static permittivity of 9.4 to 10.5 by axis.", "Only the nearest neighbours are listed, so longer bonds may be left out.", "The remaining notes are on the crystal's structure and ground state.", "The gap in r²SCAN+rVV10 is typically 20 to 30% too narrow, by our tests."], "caution": "Some of these results are doubtful; see the notes after them.", "structure": {"cell": {"a": 5.796, "c": 9.631}, "sites": [["Ge", "4a", 0, 0, 0], ["Se", "8d", 0.2475, 0.25, 0.125]], "relaxed_in": "r²SCAN+rVV10", "starting_structure": "a calculated one from the Materials Project"}, "values": {"host_band_gap_eV": 3.0, "stable_charges": [1, 0, -1], "transition_levels": [{"charges": "+1/0", "above_valence_band_eV": 1.31, "below_conduction_band_eV": 1.68}, {"charges": "0/-1", "above_valence_band_eV": 1.62, "below_conduction_band_eV": 1.38}], "capture_of_a_carrier": {"charge_before": 0, "captures": "electron", "zero_phonon_line_eV": 1.38, "relaxation_energy_eV": 0.73, "mean_phonon_energy_meV": 26, "huang_rhys_factor": 28.6, "classical_barrier_to_nonradiative_capture_eV": 0.15, "emission_peak_if_radiative_eV": 0.65, "emission_width_at_300_K_eV": 0.48}}, "ground_state": {"method": "r²SCAN+rVV10", "program": "our DFT code", "energy_above_hull_meV_per_atom": 0, "magnetic_order": "none"}, "notes_on_the_results": {"notes": ["VASP then relaxed the perfect cell and four of the defect's structures in DD-RSH-CAM, on the same lattice but without dispersion forces. The perfect cell's atoms moved by up to 0.05 Å, which gained 0.40 eV, and the defect's structures were given the same moves beforehand. The valence-band top is the perfect cell's highest level, moved by r²SCAN's step from its k-point to the true top. The gap of 3.00 eV is DD-RSH-CAM's by our DFT code on r²SCAN's structure, plus the 0.25 eV by which relaxing widened it at the cell's k-point. DD-RSH-CAM's share of exact exchange falls from 100% at short range to 14% at long range, which is the inverse of the crystal's electronic permittivity, and is half way between at 0.4 Å.", "With r²SCAN+rVV10, VASP also relaxed the states that are stable or nearly so in a larger supercell, of 96 atoms whose images lie 15.1 Å apart, and corrected them likewise. That changed their energies by −0.01 eV at +1, −0.04 eV at 0 and −0.01 eV at −1. DD-RSH-CAM wasn't run in that cell, and its energies at those charges are given the same changes.", "As the Fermi level rises through the gap, the defect's charge goes from +1 to 0, then −1. (+1/0) lies 1.31 eV above the valence-band top and 1.68 eV below the conduction-band bottom. (0/−1) lies 1.62 eV above the valence-band top and 1.38 eV below the conduction-band bottom.", "Counting from the valence-band top, the study from r²SCAN+rVV10's energies, in HSE06's gap of 2.4 eV, has (+1/0) unsettled at 0.87 eV; (0/−1) at 1.21 eV. That puts (0/−1) 1.17 eV below HSE06's conduction-band bottom. That study's energy at a charge of 0 isn't plain r²SCAN's, whose self-interaction tends to spread a carrier. The trapped hole's energy is taken from its orbital, as calculated in the same structure without that carrier.", "At a charge of +1, it has 2 Ge at 1.98 Å, where Se had 2 Ge at 2.34 Å, and lies 1.0 Å off the site. At a charge of 0, with one unpaired electron and 64% of the atoms' spin on one Ge and one Se, it has 1 Ge at 1.74 Å, where Se had 2 Ge at 2.34 Å, and lies 0.9 Å off the site. At a charge of −1, it has 1 Ge at 1.73 Å, where Se had 2 Ge at 2.34 Å, and lies 1.1 Å off the site.", "The defect's own relaxation in DD-RSH-CAM gained 0.02 eV at +1, 0.03 eV at 0 and 0.03 eV at −1. With self-interaction taken out, the study in r²SCAN traps a hole 1.21 eV from the valence-band top, at a charge of 0. Methods can differ by half an eV or more on such a carrier, even on one structure.", "At a charge of 0 the defect can capture an electron from the conduction-band bottom, which frees 1.38 eV. The atoms then move, by 6.2 amu^½ Å in mass-weighted distance, and give 0.73 eV to phonons, so the emission peaks at 0.65 eV. Of that relaxation, 0.08 eV is the correction for the cell's size, mostly for the ions' polarisation beyond it. The motion and its forces are only those within the cell. By the forces that set off that motion, the phonons' mean energy is 26 meV, and so the Huang–Rhys factor is 29. That makes the band 0.32 eV wide at half its height in the cold, and 0.48 eV at 300 K. The two states' parabolas cross 0.15 eV up, which is the classical barrier to capture without light. Any error in DD-RSH-CAM's gap passes into these energies. Stiff modes rule the phonons' mean energy, so the Huang–Rhys factor is a lower bound. This hybrid's light wasn't checked against measurement."]}, "run_times": {"this_property": ["Our DFT code, r²SCAN DFPT permittivity and Born charges with their ground state (6 atoms, 5×5×5 k-mesh, 5×5×5 k-mesh for the density and further k-points of its own for the field's response): 29 s on 4 vCPUs (Intel Xeon 6975P-C).", "Our DFT code, RPA@r²SCAN dielectric matrix at one q-point with its ground state (6 atoms, 4 k-points, 675 empty bands, 150 eV screening cutoff): 9 s on 16 vCPUs (AMD EPYC).", "Our DFT code, DD-RSH-CAM single point (6 atoms, 75 k-points): 24 s on 16 vCPUs (AMD EPYC).", "Our DFT code, DD-RSH-CAM's screened stand-in single point with band energies (6 atoms, 75 k-points, bands at 8 k-points): 59 s on 16 vCPUs (AMD EPYC).", "Our DFT code, r²SCAN single point, 2 runs (6 atoms): 5 s (75 k-points) and 11 s (245 k-points) on 4 vCPUs (Intel Xeon 6975P-C).", "Our DFT code, r²SCAN single point with band energies, 3 runs (6 atoms): from 4 s (5×5×5 k-mesh, bands at 4 k-points) to 8 s (75 k-points, bands at 29 k-points) on 4 vCPUs, summing to 18 s.", "Our DFT code, HSE06 single point with band energies (6 atoms, 75 k-points, bands at 8 k-points): 40 s on 16 vCPUs (AMD EPYC).", "Our DFT code, r²SCAN DFPT Γ-point phonons, permittivity and Born charges with their ground state (6 atoms, 5×5×5 k-mesh, 5×5×5 k-mesh for the density and further k-points of its own for the field's response): 64 s on 4 vCPUs (Intel Xeon 6975P-C).", "pydefect, finite-size charge corrections, 17 runs: 2 to 3 s each on 4 vCPUs (AMD EPYC), summing to 36 s.", "Its runs, timed or not, include those on the perfect crystal, and the semilocal search for the defect's structures."]}}